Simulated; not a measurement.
{"formula": "Cs2SrV4O12", "space_group": "P4/mmm", "property": "Seebeck coefficient against doping and temperature", "of": {"carriers": "holes"}, "method": {"name": "Boltzmann equation at a constant relaxation time, on r²SCAN's bands with spin–orbit coupling", "program": "The DFT code and BoltzTraP2 26.3.1", "known_error": "In our only tests with gaps over 1 eV in r²SCAN, on three oxides and TiCoSb, whose gaps reach 2.2 eV, it fell short of all 14 measured coefficients, typically by a third."}, "notes": ["BoltzTraP2 interpolated the bands from 24 k-points that symmetry leaves distinct, and misses further points near the edges by about 2 meV.", "Each mass is that of one parabolic band with as many holes and the same conductivity or Seebeck coefficient.", "The values without an axis are for grains of all orientations side by side.", "While one sign of carrier conducts, the coefficient depends on how the relaxation time changes with energy, and not on its length. The second set of values has scattering in proportion to the density of states, which in doped crystals missed measurements by more, nearly always falling short, and sometimes had the wrong sign.", "Doping only moves the Fermi level in the static crystal's bands, which is crude at 10²¹ per cm³. Phonon drag and polarons are left out, and whether the crystal can be so doped or so heated isn't calculated.", "The remaining notes are on the crystal's structure and ground state.", "In a chromate or an alkali metal's vanadate, the gap in r²SCAN can be too wide, as four were by 15 to 23% in our tests."], "caution": "Some of these results are doubtful; see the notes after them.", "values": {"net_doping_per_cm3": [1e+18, 1e+19, 1e+20, 1e+21], "seebeck_coefficient_microvolt_per_K": {"300 K": [655, 457, 263, 88], "600 K": [739, 541, 344, 160], "900 K": [792, 594, 396, 206]}, "seebeck_coefficient_with_scattering_by_density_of_states_microvolt_per_K": {"300 K": [600, 403, 215, 72], "600 K": [693, 495, 299, 115], "900 K": [741, 543, 345, 155]}, "seebeck_coefficient_by_axis_microvolt_per_K": {"a": {"300 K": [649, 451, 257, 86], "600 K": [746, 548, 351, 175], "900 K": [812, 614, 417, 231]}, "c": {"300 K": [660, 462, 268, 90], "600 K": [733, 535, 337, 145], "900 K": [771, 572, 374, 179]}}, "conductivity_over_relaxation_time_1e18_per_ohm_m_s": {"300 K": [0.0078, 0.078, 0.77, 6.7], "600 K": [0.0067, 0.067, 0.66, 6.1], "900 K": [0.0059, 0.059, 0.58, 5.5]}, "conductivity_over_relaxation_time_by_axis_1e18_per_ohm_m_s": {"a": {"300 K": [0.0058, 0.057, 0.56, 4.6], "600 K": [0.0049, 0.049, 0.48, 4.4], "900 K": [0.0045, 0.045, 0.45, 4.4]}, "c": {"300 K": [0.012, 0.12, 1.2, 11], "600 K": [0.01, 0.1, 1.0, 9.3], "900 K": [0.0085, 0.085, 0.84, 7.6]}}, "fermi_level_below_the_valence_band_top_eV": {"300 K": [-0.13, -0.07, -0.01, 0.09], "600 K": [-0.32, -0.2, -0.08, 0.07], "900 K": [-0.54, -0.36, -0.18, 0.02]}, "conductivity_mass_in_electron_masses": {"300 K": [3.6, 3.6, 3.7, 4.2], "600 K": [4.2, 4.2, 4.3, 4.7], "900 K": [4.8, 4.8, 4.8, 5.2]}, "seebeck_mass_in_electron_masses": {"300 K": [3.5, 3.5, 3.5, 3.1], "600 K": [3.4, 3.4, 3.4, 3.3], "900 K": [3.4, 3.4, 3.4, 3.4]}, "highest_power_factor_over_relaxation_time_1e10_W_per_m_K2_s": {"300 K": 6.9, "600 K": 15, "900 K": 23}, "doping_at_that_power_factor_per_cm3": {"300 K": 4e+20, "600 K": 1e+21, "900 K": 1e+21}, "seebeck_coefficient_at_that_power_factor_microvolt_per_K": {"300 K": 160, "600 K": 160, "900 K": 206}, "gap_of_these_bands_eV": 3.03}, "structure": {"cell": {"a": 7.922, "c": 5.612}, "sites": [["Cs", "2e", 0, 0.5, 0.5], ["Sr", "1b", 0, 0, 0.5], ["V", "4j", 0.2773, 0.2773, 0], ["O", "4n", 0.2371, 0.5, 0], ["O", "8r", 0.1938, 0.1938, 0.2402]], "relaxed_in": "r²SCAN", "starting_structure": "a measured one from the Crystallography Open Database"}, "ground_state": {"method": "r²SCAN", "program": "dft", "energy_above_hull_meV_per_atom": 0, "magnetic_order": "none"}, "notes_on_the_results": {"notes": ["The bands have a gap of 3.03 eV, against a gap of 3.03 eV without spin–orbit coupling.", "Within 0.3 eV of their top, the valence bands have maxima at M (one valley), at M (one valley, 0.19 eV lower) and at X (2 valleys, 0.19 eV lower). Valleys with a barrier of under 15 meV between them count as one.", "The highest power factor is sought among the dopings of 10¹⁷ to 10²¹ per cm³ that give the coefficient the carriers' own sign, and leave the Fermi level within 0.5 eV of the gap. At 600 and 900 K it is still rising at one of those limits."]}, "run_times": {"this_property": ["r²SCAN+SOC single point with band energies, 2 runs (19 atoms, 24 k-points): 18 s (bands at 24 k-points) and 18 s (bands at 20 k-points) on 16 vCPUs (AMD EPYC).", "BoltzTraP2, band interpolation and Boltzmann transport (19 atoms, 18 bands, 24 irreducible k-points): 4 s on 4 vCPUs (AMD EPYC).", "BoltzTraP2, band interpolation and search for valleys (19 atoms, 18 bands, 24 irreducible k-points): 2 s on 4 vCPUs (AMD EPYC).", "Together these used 10 vCPU-minutes."]}}